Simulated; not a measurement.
{"formula": "Hf6Rh5Pd", "space_group": "Immm", "property": "Bader charges", "method": {"name": "r²SCAN, with Bader's analysis of the density", "program": "our DFT code", "known_error": "In our tests on over 100 crystals, our DFT code's and VASP's mean charges of an element differed by 0.01 e in the median, and by about 0.3 e at most, in perchlorates, where our DFT code's match a calculation with all the electrons."}, "notes": ["Sites are numbered by element in the order of the structure's list, and are given only where an element's atoms differ by 0.05 e or more.", "A Bader charge is not an oxidation state: in a salt it's usually smaller, and in an alloy it also counts how the atoms share the space.", "Our own script averages the atoms' charges, and gives any maximum of the density on a bond between two like atoms of a non-metal or metalloid to those atoms.", "Electrons between the atoms, as in an electride, count as an atom's unless the density has a maximum there.", "The values leave out spin–orbit coupling."], "structure": {"cell": {"a": 4.571, "b": 6.585, "c": 13.885}, "sites": [["Hf", "4g", 0, 0.25, 0], ["Hf", "8l", 0, 0.2481, 0.3328], ["Rh", "2b", 0, 0.5, 0.5], ["Rh", "4i", 0, 0, 0.1598], ["Rh", "4j", 0.5, 0, 0.322], ["Pd", "2c", 0.5, 0.5, 0]], "relaxed_in": "r²SCAN", "starting_structure": "a calculated one from the Alexandria database"}, "values": {"mean_charges_e": {"Hf": 1.62, "Rh": -1.64, "Pd": -1.51}, "charges_of_unlike_sites_e": {"Rh1": -1.61, "Rh2": -1.58, "Rh3": -1.7}, "mean_basin_volumes_Å3": {"Hf": 13.5, "Rh": 21.4, "Pd": 21.1}}, "ground_state": {"method": "r²SCAN", "program": "our DFT code", "energy_above_hull_meV_per_atom": 69, "magnetic_order": "none"}, "notes_on_the_results": {"notes": ["The remaining notes are on the crystal's structure and ground state.", "The crystal's relaxation began in space group C2/m with 12 atoms in the primitive cell, and ended within 0.03 Å of the higher symmetry of space group Immm."]}, "run_times": {"this_property": ["Our DFT code, r²SCAN single point with Bader charges (12 atoms, 432 k-points): 25 s on 16 vCPUs (Intel Xeon)."]}}